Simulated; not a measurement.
{"formula": "K2(O2)F2", "space_group": "P2_1/c", "property": "band gap", "method": {"name": "HSE06, without phonons or spin–orbit coupling", "program": "dft", "known_error": "We have no test on such magnets, and in our tests on 44 magnetic insulators of 3d metals HSE06 missed the measured gap by 0.7 eV on average."}, "notes": ["The remaining notes are on the crystal's structure and ground state.", "r²SCAN can choose the wrong magnetic order, or give one to a crystal that really has none."], "caution": "The crystal's structure or ground state is in some doubt; see the notes after the results.", "structure": {"cell": {"a": 9.998, "b": 3.669, "c": 7.429, "beta": 122.28}, "sites": [["K", "4e", 0.1585, 0.2498, 0.4889], ["O", "4e", 0.5003, 0.5508, 0.5773], ["F", "4e", 0.1519, 0.7512, 0.234]], "relaxed_in": "r²SCAN", "starting_structure": "a calculated one from the Alexandria database"}, "values": {"band_gap_eV": 3.85, "gap_type": "direct", "valence_top_at": "Γ", "conduction_bottom_at": "Γ", "least_direct_gap_eV": 3.85, "sizes_of_the_largest_moments_within_atomic_spheres_μB": {"O": 0.56}}, "ground_state": {"method": "r²SCAN", "program": "dft", "energy_above_hull_meV_per_atom": 53, "band_gap_eV": 2.09, "magnetic_order": "ferromagnetic", "kind_of_order_is_decided_in_this_method": false}, "notes_on_the_results": {"notes": ["Both edges belong to the minority spin.", "The remaining notes are on the crystal's structure and ground state.", "The crystal's relaxation moved far from the starting structure.", "The magnetic order is undecided, since the lowest states are too close to rank with confidence."]}, "run_times": {"this_property": ["HSE06 single point with band energies (12 atoms, 36 k-points, bands at 7 k-points, spin-polarised): 43 s on 16 vCPUs (Intel Xeon)."]}}